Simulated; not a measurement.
{"formula": "Ta4FeAl", "space_group": "P4/mcc", "property": "relaxed structure and formation energy", "method": {"name": "r²SCAN", "program": "our DFT code", "known_error": "On magnetic metals in our tests, it missed measured formation enthalpies by 0.08 eV per atom and volumes by 2% on average. Its competing phases and elements may have used any of our builds. Put on one zero, their energies agreed within 0.13 meV per atom in nine of ten, but about one magnetic run in fifty ended in another state."}, "notes": ["A learned potential took the relaxation's first steps, and DFT finished it. No distortion of lower symmetry was looked for, except any that an order of spins or orbitals brings, so the crystal may be unstable against one.", "The values with spin–orbit coupling rest on a further run, with no atom moved and the spins started along c. All the others leave it out. In our tests on six compounds, our DFT code and VASP differed by 0.01 eV per atom on average in the coupling's effect on the formation energy.", "The hull is built from a list of measured and predicted phases of these elements, in the same method. Most of those were relaxed by a learned potential and then loosely by DFT, which in a few left the potential's cell as it was.", "In our tests the cohesive energies of 22 transition metals missed by 0.4 eV per atom on average, and a compound carries its elements' errors in proportion.", "The states at the Fermi level are averaged over about 0.1 eV.", "The formation energy is relative to bcc Ta, ferromagnetic bcc Fe and fcc Al.", "Our list of phases has no other structure of this formula, so none was compared.", "r²SCAN puts the magnetic metals Cr, Fe and Co too low in energy beside many of their compounds, so one that has been made can seem unstable, most of all where that element is among its competing phases. In our tests, the formation energies of CoSb, Co₂P, Zr₂Co, HfCo₂, FeGe, FeSi and Cr₃Si lay about 0.1 to 0.2 eV per atom above measured ones, but those of Pt's alloys with Cr or Fe (CrPt₃, FePt, FePt₃ and Fe₃Pt) lay about as far below.", "r²SCAN can give a metal moments that are too large, or that the real one lacks, and can choose the wrong order."], "structure": {"cell": {"a": 6.299, "c": 5.011}, "sites": [["Ta", "8m", 0.1452, 0.3297, 0], ["Fe", "2a", 0, 0, 0.25], ["Al", "2c", 0.5, 0.5, 0.25]], "relaxed_in": "r²SCAN", "before_relaxation": {"source": "a calculated one from the Alexandria database", "space_group": "P4/mcc", "cell": {"a": 6.273, "c": 5.112}, "sites": [["Ta", "8m", 0.1442, 0.3254, 0], ["Fe", "2a", 0, 0, 0.25], ["Al", "2c", 0.5, 0.5, 0.25]]}}, "values": {"formation_energy_eV_per_atom": -0.107, "energy_above_hull_meV_per_atom": 79, "cohesive_energy_eV_per_atom": 6.79, "band_gap_eV": 0.0, "states_at_fermi_level_per_eV_per_atom": 0.67, "unenhanced_sommerfeld_coefficient_mJ_per_K2_per_mol_of_atoms": 1.59, "density_g_per_cm3": 13.47, "volume_Å3_per_atom": 16.57, "magnetic_order": "antiferromagnetic", "kind_of_order_is_decided_in_this_method": true, "net_moment_μB_per_formula_unit": 0.0, "formation_energy_with_spin_orbit_eV_per_atom": -0.118, "band_gap_with_spin_orbit_eV": 0.0, "states_at_fermi_level_with_spin_orbit_per_eV_per_atom": 0.67, "dimensions_of_bonding": 3, "is_polar": false, "nearest_neighbours_Å": {"Al–Al": 2.51, "Fe–Fe": 2.51, "Ta–Fe": 2.59}, "neighbours": {"Ta": "2 Fe at 2.59 Å, 2 Al at 2.78 Å and 11 Ta at 2.82 to 3.51 Å", "Fe": "2 Fe at 2.51 Å and 8 Ta at 2.59 Å", "Al": "2 Al at 2.51 Å (180° apart) and 8 Ta at 2.78 Å"}, "lowest_mixture_of_other_formulas": [{"formula": "Ta7Al", "space_group": "F4_132", "share_of_atoms": 0.533, "formation_energy_eV_per_atom": -0.124, "structure_is_from": "our own calculations"}, {"formula": "Ta2Fe3Al", "space_group": "P6_3/mmc", "share_of_atoms": 0.333, "formation_energy_eV_per_atom": -0.24, "structure_is_from": "our own calculations"}, {"formula": "Ta2Al", "space_group": "P4_2/mnm", "share_of_atoms": 0.133, "formation_energy_eV_per_atom": -0.302, "structure_is_from": "the Materials Project"}], "energy_above_that_mixture_meV_per_atom": 79}, "run_times": {"relaxation_and_ground_state": ["The learned potential PET-OMat, first guess at the structure, which DFT may not use (12 atoms): 7 s on 4 vCPUs (AMD EPYC).", "Our DFT code, r²SCAN single point, 8 runs (12 atoms): from 12 s (48 k-points, spin-polarised) to 66 s (250 k-points, spin-polarised, light settings) on 4 vCPUs (AMD EPYC), summing to 3.9 min.", "Our DFT code, r²SCAN single point, 11 runs (spin-polarised): from 13 s (24 atoms, 90 k-points, light settings) to 49 s (24 atoms, 128 k-points, light settings) on 16 vCPUs (AMD EPYC), summing to 4.1 min.", "Our DFT code, r²SCAN relaxation, 5 runs: from 7 s (12 atoms, 180 k-points, 5 steps) to 37 s (12 atoms, 180 k-points, spin-polarised, 7 steps) on 16 vCPUs (AMD EPYC), summing to 1.9 min.", "Our DFT code, r²SCAN single point (24 atoms, 128 k-points, spin-polarised, light settings): 46 s on 16 vCPUs (AMD EPYC).", "Our DFT code, r²SCAN single point with band energies (24 atoms, 250 k-points, bands at 69 k-points, spin-polarised): 50 s on 16 vCPUs (AMD EPYC).", "Our DFT code, r²SCAN single point with density of states (24 atoms, 54 k-points, 432-point k-mesh for the density of states, spin-polarised): 22 s on 16 vCPUs (AMD EPYC).", "Our DFT code, r²SCAN+SOC single point with density of states (24 atoms, 54 k-points, 432-point k-mesh for the density of states): 2.0 min on 16 vCPUs (AMD EPYC).", "Together these used 2.9 vCPU-hours."]}}